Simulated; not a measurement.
{"formula": "SnN2I2", "space_group": "C2/m", "property": "Bader charges", "method": {"name": "r²SCAN+rVV10, with Bader's analysis of the density", "program": "our DFT code", "known_error": "In our tests on over 100 crystals, our DFT code's and VASP's mean charges of an element differed by 0.01 e in the median, and by about 0.3 e at most, in perchlorates, where our DFT code's match a calculation with all the electrons."}, "notes": ["A Bader charge is not an oxidation state: in a salt it's usually smaller, and in an alloy it also counts how the atoms share the space.", "Our own script averages the atoms' charges, and gives any maximum of the density on a bond between two like atoms of a non-metal or metalloid to those atoms.", "The values leave out spin–orbit coupling.", "The remaining notes are on the crystal's structure and ground state.", "The gap in r²SCAN+rVV10 is typically 20 to 30% too narrow, by our tests.", "With spin–orbit coupling a gap in r²SCAN+rVV10 is usually too narrow, so it needn't be nearer the real one than the gap without."], "caution": "The crystal's structure or ground state is in some doubt; see the notes after the results.", "structure": {"cell": {"a": 7.693, "b": 4.467, "c": 9.96, "beta": 90.77}, "sites": [["Sn", "2a", 0, 0, 0], ["N", "4i", 0.07, 0, 0.5106], ["I", "4i", 0.3373, 0, 0.1881]], "relaxed_in": "r²SCAN+rVV10", "starting_structure": "a calculated one from the Alexandria database"}, "values": {"mean_charges_e": {"Sn": 0.97, "N": -0.01, "I": -0.47}, "mean_basin_volumes_Å3": {"Sn": 25.0, "N": 19.5, "I": 49.1}}, "ground_state": {"method": "r²SCAN+rVV10", "program": "our DFT code", "energy_above_hull_meV_per_atom": 16, "magnetic_order": "none"}, "notes_on_the_results": {"notes": ["The basins leave out 5% of the cell, where the density is under 0.001 electrons per bohr³.", "The remaining notes are on the crystal's structure and ground state.", "The crystal's relaxation moved far from the starting structure."]}, "run_times": {"this_property": ["Our DFT code, r²SCAN+rVV10 single point with Bader charges (5 atoms, 243 k-points): 30 s on 4 vCPUs (Intel Xeon)."]}}